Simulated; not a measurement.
{"formula": "C24H26O6S2", "space_group": "P-1", "property": "relaxed structure and formation energy", "method": {"name": "r²SCAN+rVV10", "program": "dft", "known_error": "On molecular and organic crystals with hydrogen in our tests, none with a Hubbard U, it put 14 formation energies 0.1 eV per atom below their measured enthalpies, and made volumes 5% too small, on average. Its competing phases and elements may have used any of our builds. Put on one zero, their energies agreed within 0.13 meV per atom in nine of ten, but about one magnetic run in fifty ended in another state."}, "notes": ["The hull is built from a list of measured and predicted phases of these elements, in the same method. Most of those were relaxed by a learned potential and then loosely by DFT, which in a few left the potential's cell as it was.", "The formation energy leaves out zero-point energy, which matters with so much hydrogen.", "The cohesive energy is relative to free atoms, and not to free molecules.", "An organic compound can lie far above the hull and still keep, since its bonds change only over high barriers.", "The groups are judged by their atoms' distances, and leave out bonds to metals.", "A label such as C1 counts that element's sites, in the structure's order.", "The formation energy is relative to graphite, H₂ molecules, O₂ molecules and orthorhombic S₈.", "Our list of phases has no other structure of this formula, so none was compared.", "In a crystal of molecules, the gap in r²SCAN+rVV10 was typically 35 to 45% narrower than by G₀W₀ in our tests."], "values": {"formation_energy_eV_per_atom": -0.239, "energy_above_hull_meV_per_atom": 170, "cohesive_energy_eV_per_atom": 4.88, "band_gap_eV": 3.02, "gap_is_direct": false, "least_direct_gap_eV": 3.1, "density_g_per_cm3": 1.43, "volume_Å3_per_atom": 9.5, "magnetic_order": "none", "covalent_groups_of_non_metals_per_formula_unit": {"C2H6OS": 2, "C20H14O4": 1}, "dimensions_of_bonding": 0, "is_polar": false, "nearest_neighbours_Å": {"H–O": 1.02, "C–H": 1.08, "C–O": 1.23, "C–C": 1.39, "O–S": 1.52}, "neighbours": {"C1 and C9": "3 H at 1.09 Å and 1 S at 1.79 Å", "C2, C4, C5, C7, C10 and C12": "1 H at 1.08 to 1.09 Å and 2 C at 1.39 to 1.40 Å (C–C–C 120 to 123°)", "C3": "2 O at 1.23 and 1.31 Å (123° apart) and 1 C at 1.49 Å", "C6, C8 and C11": "3 C at 1.39 to 1.49 Å", "H1, H2, H3, H5, H6, H7, H8, H9, H10, H11, H12 and H13": "1 C at 1.08 to 1.09 Å", "H4": "1 O at 1.02 Å, facing 1 O at 1.53 Å (O–H···O 172°)", "O1": "1 H at 1.02 Å and 1 C at 1.31 Å", "O2": "1 S at 1.52 Å", "O3": "1 C at 1.23 Å", "S": "1 O at 1.52 Å and 2 C at 1.79 Å"}, "lowest_mixture_of_other_formulas": [{"formula": "C", "share_of_atoms": 0.353}, {"formula": "H2O", "space_group": "R-3", "share_of_atoms": 0.31, "formation_energy_eV_per_atom": -1.067, "structure_is_from": "the Materials Project"}, {"formula": "CH4", "space_group": "I-43m", "share_of_atoms": 0.302, "formation_energy_eV_per_atom": -0.258, "structure_is_from": "the Materials Project"}, {"formula": "S", "share_of_atoms": 0.035}], "energy_above_that_mixture_meV_per_atom": 170}, "structure": {"cell": {"a": 6.479, "b": 8.462, "c": 10.301, "alpha": 97.56, "beta": 97.71, "gamma": 95.52}, "sites": [["C", "2i", 0.0233, 0.2506, 0.044], ["C", "2i", 0.1389, 0.528, 0.6873], ["C", "2i", 0.1845, 0.0407, 0.6701], ["C", "2i", 0.1836, 0.6646, 0.63], ["C", "2i", 0.3009, 0.4543, 0.7484], ["C", "2i", 0.3413, 0.0102, 0.5791], ["C", "2i", 0.397, 0.134, 0.5094], ["C", "2i", 0.3915, 0.7294, 0.6329], ["C", "2i", 0.3986, 0.7964, 0.0092], ["C", "2i", 0.4474, 0.349, 0.309], ["C", "2i", 0.4449, 0.8716, 0.5698], ["C", "2i", 0.4917, 0.4854, 0.2515], ["H", "2i", -0.0093, 0.798, 0.8644], ["H", "2i", -0.002, 0.6223, 0.9454], ["H", "2i", -0.0225, 0.4773, 0.6837], ["H", "2i", 0.0534, 0.845, 0.3067], ["H", "2i", 0.0577, 0.7203, 0.58], ["H", "2i", 0.1731, 0.2297, 0.012], ["H", "2i", 0.2646, 0.3487, 0.7941], ["H", "2i", 0.2858, 0.3007, 0.3079], ["H", "2i", 0.3207, 0.2421, 0.5226], ["H", "2i", 0.3651, 0.5463, 0.2086], ["H", "2i", 0.3907, 0.6659, -0.0017], ["H", "2i", 0.3925, 0.8376, 0.9128], ["H", "2i", 0.4624, 0.146, 0.9235], ["O", "2i", 0.0354, 0.121, 0.6218], ["O", "2i", 0.1731, 0.7697, 0.2004], ["O", "2i", 0.1989, 1.0026, 0.7817], ["S", "2i", 0.1776, 0.8577, 0.0809]], "relaxed_in": "r²SCAN+rVV10", "before_relaxation": {"source": "a measured one, of the deuterated compound, from the Crystallography Open Database", "space_group": "P-1", "cell": {"a": 6.518, "b": 8.827, "c": 10.602, "alpha": 97.08, "beta": 97.07, "gamma": 93.13}, "sites": [["C", "2i", 0.0093, 0.2474, 0.0412], ["C", "2i", 0.1554, 0.5422, 0.6717], ["C", "2i", 0.1923, 0.0407, 0.6737], ["C", "2i", 0.1967, 0.6756, 0.6199], ["C", "2i", 0.3154, 0.4688, 0.7301], ["C", "2i", 0.3454, 0.0117, 0.5805], ["C", "2i", 0.3977, 0.1304, 0.5137], ["C", "2i", 0.3982, 0.7373, 0.6273], ["C", "2i", 0.4021, 0.7871, 0.0103], ["C", "2i", 0.4423, 0.3397, 0.3156], ["C", "2i", 0.4485, 0.8756, 0.5665], ["C", "2i", 0.4828, 0.4733, 0.2644], ["H", "2i", 0.0036, 0.7878, 0.8778], ["H", "2i", 0.0088, 0.6449, 0.9521], ["H", "2i", 0.0193, 0.502, 0.6671], ["H", "2i", 0.0348, 0.8461, 0.3042], ["H", "2i", 0.0882, 0.724, 0.58], ["H", "2i", 0.1442, 0.2285, 0.018], ["H", "2i", 0.2868, 0.3801, 0.7657], ["H", "2i", 0.3059, 0.3007, 0.3118], ["H", "2i", 0.3263, 0.2186, 0.523], ["H", "2i", 0.3746, 0.5236, 0.2265], ["H", "2i", 0.3993, 0.6776, 0.0035], ["H", "2i", 0.402, 0.8183, 0.9267], ["H", "2i", 0.4751, 0.169, 0.9353], ["O", "2i", 0.0418, 0.1216, 0.6308], ["O", "2i", 0.1731, 0.7709, 0.1941], ["O", "2i", 0.2097, 0.9997, 0.7789], ["S", "2i", 0.1807, 0.8508, 0.0765]]}}, "measured": ["Measured at 150 K: a = 6.518 Å, b = 8.827 Å, c = 10.602 Å, α = 97.08°, β = 97.07° and γ = 93.13° (Pop et al., Acta Crystallographica E, 2012; COD 2234181). That crystal had deuterium in place of hydrogen. The relaxed volume is 8.0% smaller. In the measured cell, the relaxed fractional coordinates put every atom but H within 0.27 Å of its measured place, and every H within 0.47 Å."], "notes_on_the_results": {"notes": ["DFT reaches this structure both by itself and after a learned potential has taken the relaxation's first steps. No distortion of lower symmetry was looked for, except any that an order of spins or orbitals brings, so the crystal may be unstable against one.", "Its volume ends 8% smaller than in the measured structure from which it began. The calculation leaves out thermal and zero-point expansion.", "The strongest bonds, judged by their lengths, form separate C₂₀H₁₄O₄ and C₂H₆OS groups, and the shortest contact between those is H–O at 1.53 Å. Between atoms other than H it is O–O at 2.55 Å.", "No moments survive from a start with parallel spins.", "The band gap is indirect, from the zone-boundary point k = (0.5, −0.5, 0) to Γ. The least direct gap lies at the zone-boundary point k = (0, 0.5, 0). Here k is in the reciprocal axes of the conventional cell."]}, "run_times": {"relaxation_and_ground_state": ["The learned potential PET-MAD, first guess at the structure, which DFT may not use (58 atoms): 34 s on 4 vCPUs (AMD EPYC).", "r²SCAN+rVV10 single point, 2 runs (58 atoms, spin-polarised): 11 s (18 k-points) and 14 s (16 k-points) on 16 vCPUs (AMD EPYC).", "r²SCAN+rVV10 relaxation, 5 runs (58 atoms): from 10 s (20 k-points, 2 steps) to 35 s (18 k-points, 14 steps) on 16 vCPUs (AMD EPYC), summing to 1.8 min.", "r²SCAN+rVV10 single point with band energies, 2 runs (58 atoms, 20 k-points, bands at 53 k-points): 16 to 18 s each on 16 vCPUs.", "Together these used 46 vCPU-minutes."]}}